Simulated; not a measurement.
{"formula": "Zn3GaRhO6", "space_group": "R3m", "property": "Seebeck coefficient against doping and temperature", "of": {"carriers": "holes"}, "method": {"name": "Boltzmann equation at a constant relaxation time, on r²SCAN's bands with spin–orbit coupling", "program": "The DFT code and BoltzTraP2 26.3.1", "known_error": "In our tests on 18 doped crystals with gaps under 1 eV in r²SCAN, it missed 76 measured coefficients by 24 μV/K in the median, and nine in ten by under 100. Our checks add no k-points between the lines that a note describes, so a value can occasionally be off by several times what they show, above all where many bands cross near an edge, as in a supercell."}, "notes": ["Each mass is that of one parabolic band with as many holes and the same conductivity or Seebeck coefficient. Those are of the holes alone, and count the undoped crystal's own among them.", "While one sign of carrier conducts, the coefficient depends on how the relaxation time changes with energy, and not on its length. The second set of values has scattering in proportion to the density of states, which in doped crystals missed measurements by more, nearly always falling short, and sometimes had the wrong sign.", "Doping only moves the Fermi level in the static crystal's bands, which is crude at 10²¹ per cm³. Phonon drag and polarons are left out, and whether the crystal can be so doped or so heated isn't calculated.", "The remaining notes are on the crystal's structure and ground state.", "The gap of an oxide of Zn, Cd, In or tetravalent Sn in r²SCAN is often half the real one."], "caution": "Some of these results are doubtful; see the notes after them.", "structure": {"cell": {"a": 3.224, "c": 41.029}, "sites": [["Zn", "3a", 0, 0, 0], ["Zn", "3a", 0, 0, 0.1286], ["Zn", "3a", 0, 0, 0.5258], ["Ga", "3a", 0, 0, 0.3976], ["Rh", "3a", 0, 0, 0.2629], ["O", "3a", 0, 0, 0.0644], ["O", "3a", 0, 0, 0.1766], ["O", "3a", 0, 0, 0.3493], ["O", "3a", 0, 0, 0.4461], ["O", "3a", 0, 0, 0.5735], ["O", "3a", 0, 0, 0.9524]], "relaxed_in": "r²SCAN", "starting_structure": "a calculated one, made by putting other elements into a structure from the Materials Project or the Crystallography Open Database and relaxing it with the learned potential PET-OMat"}, "values": {"net_doping_per_cm3": [1e+18, 1e+19, 1e+20, 1e+21], "seebeck_coefficient_microvolt_per_K": {"300 K": [725, 527, 328, 122], "600 K": [734, 568, 369, 162], "900 K": [-323, 474, 390, 187]}, "seebeck_coefficient_with_scattering_by_density_of_states_microvolt_per_K": {"300 K": [760, 561, 362, 147], "600 K": [192, 581, 390, 175], "900 K": [-494, -245, 371, 182]}, "seebeck_coefficient_by_axis_microvolt_per_K": {"a": {"300 K": [737, 538, 338, 124], "600 K": [745, 572, 372, 163], "900 K": [-278, 498, 392, 188]}, "c": {"300 K": [589, 390, 185, -100], "600 K": [360, 415, 215, -36], "900 K": [-517, -291, 216, 4]}}, "conductivity_over_relaxation_time_1e18_per_ohm_m_s": {"300 K": [0.0038, 0.038, 0.39, 4.4], "600 K": [0.0046, 0.046, 0.46, 5.1], "900 K": [0.04, 0.055, 0.5, 5.2]}, "conductivity_over_relaxation_time_by_axis_1e18_per_ohm_m_s": {"a": {"300 K": [0.0053, 0.053, 0.54, 6.6], "600 K": [0.0068, 0.067, 0.68, 7.5], "900 K": [0.049, 0.079, 0.74, 7.8]}, "c": {"300 K": [0.0009, 0.0089, 0.079, 0.15], "600 K": [0.0004, 0.0033, 0.03, 0.1], "900 K": [0.022, 0.005, 0.017, 0.073]}}, "undoped_seebeck_coefficient_microvolt_per_K": {"600 K": -636, "900 K": -426}, "undoped_seebeck_coefficient_with_scattering_by_density_of_states_microvolt_per_K": {"600 K": -681, "900 K": -455}, "undoped_seebeck_coefficient_by_axis_microvolt_per_K": {"a": {"600 K": -612, "900 K": -413}, "c": {"600 K": -712, "900 K": -477}}, "undoped_conductivity_over_relaxation_time_1e18_per_ohm_m_s": {"600 K": 0.0027, "900 K": 0.062}, "undoped_conductivity_over_relaxation_time_by_axis_1e18_per_ohm_m_s": {"a": {"600 K": 0.003, "900 K": 0.073}, "c": {"600 K": 0.0019, "900 K": 0.039}}, "undoped_carriers_of_each_sign_per_cm3": {"600 K": 3.3e+16, "900 K": 8.3e+17}, "fermi_level_below_the_valence_band_top_eV": {"300 K": [-0.16, -0.1, -0.04, 0.05], "600 K": [-0.35, -0.23, -0.11, 0.04], "900 K": [-0.53, -0.38, -0.2, 0.02]}, "conductivity_mass_in_electron_masses": {"300 K": [7.3, 7.3, 7.3, 6.3], "600 K": [6.2, 6.2, 6.1, 5.6], "900 K": [5.7, 5.7, 5.7, 5.4]}, "seebeck_mass_in_electron_masses": {"300 K": [6.0, 6.0, 5.9, 4.6], "600 K": [4.1, 4.1, 4.1, 3.4], "900 K": [3.3, 3.3, 3.2, 2.8]}, "highest_power_factor_over_relaxation_time_1e10_W_per_m_K2_s": {"300 K": 7.2, "600 K": 13, "900 K": 18}, "doping_at_that_power_factor_per_cm3": {"300 K": 6e+20, "600 K": 9e+20, "900 K": 1e+21}, "seebeck_coefficient_at_that_power_factor_microvolt_per_K": {"300 K": 169, "600 K": 172, "900 K": 187}, "gap_of_these_bands_eV": 0.85}, "ground_state": {"method": "r²SCAN", "program": "dft", "energy_above_hull_meV_per_atom": 32, "magnetic_order": "none"}, "notes_on_the_results": {"notes": ["The undoped crystal's own electrons and holes change the coefficient by 10 μV/K or more up to 10¹⁸ per cm³ at 600 K and up to 10¹⁹ at 900 K, and the second set's often at heavier doping and lower temperature too. Those values, of which some even have their sign reversed, hang on the gap, and on giving electrons and holes the same relaxation time. r²SCAN usually makes a gap too narrow. HSE06 gives these bands a gap of 2.30 eV.", "The holes are so heavy that they may hop rather than move in bands, which the calculation assumes.", "The bands have a gap of 0.85 eV, against a gap of 0.85 eV without spin–orbit coupling.", "The sums count the calculated bands' states within 1.2 eV of the band edges, with BoltzTraP2's limit on the Fermi function's argument (fd._FD_XMAX) set to 60. For the second set, our script finds the mean squared velocity at each energy in bins of 0.005 meV, on up to eight randomly shifted k-meshes.", "BoltzTraP2 interpolated the bands from 967 k-points that symmetry leaves distinct, and misses further points near the edges by about 1 meV. The crystal's lattice planes lie up to 13.7 Å apart, so each k-point near a band edge was put on a line of 16 across the zone, at right angles to those planes. As a check, the sums were repeated with lines of half as many, and with a Fourier series that is smoother from one line to the next, each time with other random shifts. That changes the given tables of Seebeck coefficients and conductivities by 1% or less, with a coefficient's size taken as at least 86 μV/K and at most 500.", "The undoped values hang on the gap, and the coefficient above all on the assumption that electrons and holes have the same relaxation time. At 600 K they hold only for a perfect crystal, since a real one's defects can outnumber so few carriers. At 300 K so few carriers cross the gap that they aren't given.", "The values without an axis are for grains of all orientations side by side. It can conduct under 5% as well along c as it does at best, so the coefficient there is of little use, and a few carriers of the other sign can set it.", "The highest power factor is sought among the dopings of 10¹⁷ to 10²¹ per cm³ that give the coefficient the carriers' own sign, and leave the Fermi level within 0.5 eV of the gap. At 900 K it is still rising at one of those limits."]}, "run_times": {"this_property": ["r²SCAN+SOC single point with band energies, 3 runs (11 atoms, 196 k-points): from 8 s (bands at 40 k-points) to 33 s (bands at 66 k-points) on 16 vCPUs, summing to 54 s.", "r²SCAN+SOC single point with band energies, 4 runs (11 atoms, 196 k-points): from 2.0 min (bands at 219 k-points) to 4.2 min (bands at 218 k-points) on 4 vCPUs (Intel Xeon), summing to 13 min.", "BoltzTraP2, band interpolation and Boltzmann transport, 3 runs (11 atoms, 10 bands): from 15 s (491 irreducible k-points) to 50 s (967 irreducible k-points) on 4 vCPUs (AMD EPYC), summing to 99 s.", "Together these used 72 vCPU-minutes."]}}